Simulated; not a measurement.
{"formula": "Co2Pd9Pt", "space_group": "P4/mmm", "property": "relaxed structure and formation energy", "method": {"name": "r²SCAN", "program": "dft", "known_error": "On magnetic metals in our tests, it missed measured formation enthalpies by 0.08 eV per atom and volumes by 2% on average. Its competing phases and elements may have used any of our builds. Put on one zero, their energies agreed within 0.13 meV per atom in nine of ten, but about one magnetic run in fifty ended in another state."}, "notes": ["A learned potential took the relaxation's first steps, and DFT finished it. No distortion of lower symmetry was looked for, except any that an order of spins or orbitals brings, so the crystal may be unstable against one.", "The values with spin–orbit coupling rest on a further run, with no atom moved and the spins started along c. All the others leave it out.", "The hull is built from a list of measured and predicted phases of these elements, in the same method. Most of those were relaxed by a learned potential and then loosely by DFT, which in a few left the potential's cell as it was.", "In our tests the cohesive energies of 22 transition metals missed by 0.4 eV per atom on average, and a compound carries its elements' errors in proportion.", "The states at the Fermi level are averaged over about 0.1 eV.", "A label such as Pd1 counts that element's sites, in the structure's order.", "The formation energy is relative to ferromagnetic fcc Co (lower in r²SCAN than its usual form), fcc Pd (ferromagnetic in r²SCAN, unlike the real metal; the moments lower that metal by about 10 meV per Pd atom) and fcc Pt.", "Our list of phases has no other structure of this formula, so none was compared.", "r²SCAN puts the magnetic metals Cr, Fe and Co too low in energy beside many of their compounds, so one that has been made can seem unstable, most of all where that element is among its competing phases. In our tests, the formation energies of CoSb, Co₂P, Zr₂Co, HfCo₂, FeGe, FeSi and Cr₃Si lay about 0.1 to 0.2 eV per atom above measured ones, but those of Pt's alloys with Cr or Fe (CrPt₃, FePt, FePt₃ and Fe₃Pt) lay about as far below.", "r²SCAN can give a metal moments that are too large, or that the real one lacks, and can choose the wrong order."], "values": {"formation_energy_eV_per_atom": -0.01, "energy_above_hull_meV_per_atom": 31, "cohesive_energy_eV_per_atom": 4.35, "band_gap_eV": 0.0, "states_at_fermi_level_per_eV_per_atom": 0.99, "unenhanced_sommerfeld_coefficient_mJ_per_K2_per_mol_of_atoms": 2.33, "density_g_per_cm3": 12.12, "volume_Å3_per_atom": 14.51, "magnetic_order": "ferromagnetic", "kind_of_order_is_decided_in_this_method": true, "net_moment_μB_per_formula_unit": 7.5, "formation_energy_with_spin_orbit_eV_per_atom": -0.009, "band_gap_with_spin_orbit_eV": 0.0, "states_at_fermi_level_with_spin_orbit_per_eV_per_atom": 1.01, "dimensions_of_bonding": 3, "is_polar": false, "nearest_neighbours_Å": {"Co–Pd": 2.7, "Pd–Pd": 2.71, "Pd–Pt": 2.73}, "neighbours": {"Co": "12 Pd (4 at 2.70 and 8 at 2.73 Å) [cuboctahedron]", "Pd1": "4 Pt at 2.73 Å and 8 Pd at 2.79 Å [cuboctahedron]", "Pd2": "8 Pd (4 at 2.71 and 4 at 2.73 Å) and 4 Co at 2.73 Å [cuboctahedron]", "Pd3": "8 Pd (4 at 2.71 and 4 at 2.72 Å) and 4 Co at 2.73 Å [cuboctahedron]", "Pd4": "2 Co at 2.70 Å, 8 Pd (2 at 2.72, 4 at 2.73 and 2 at 2.79 Å) and 2 Pt at 2.79 Å [cuboctahedron]", "Pt": "12 Pd (4 at 2.73 and 8 at 2.79 Å) [cuboctahedron]"}, "shortest_distances_of_other_pairs_Å": {"Co–Co": 3.86, "Pt–Pt": 3.87, "Co–Pt": 3.9}, "lowest_mixture_of_other_formulas": [{"formula": "CoPd8", "space_group": "I4/mmm", "share_of_atoms": 0.805, "formation_energy_eV_per_atom": -0.021, "structure_is_from": "OQMD"}, {"formula": "CoPdPt2", "space_group": "P4/mmm", "share_of_atoms": 0.138, "formation_energy_eV_per_atom": -0.133, "structure_is_by_analogy": true}, {"formula": "Co3Pt", "space_group": "P6_3/mmc", "share_of_atoms": 0.057, "formation_energy_eV_per_atom": -0.117, "structure_is_from": "the Materials Project"}], "energy_above_that_mixture_meV_per_atom": 31}, "structure": {"cell": {"a": 3.865, "c": 11.655}, "sites": [["Co", "2g", 0, 0, 0.3344], ["Pd", "1c", 0.5, 0.5, 0], ["Pd", "2e", 0, 0.5, 0.5], ["Pd", "2h", 0.5, 0.5, 0.3368], ["Pd", "4i", 0, 0.5, 0.1731], ["Pt", "1a", 0, 0, 0]], "relaxed_in": "r²SCAN", "before_relaxation": {"source": "a calculated one from the Alexandria database", "space_group": "P4/mmm", "cell": {"a": 3.893, "c": 11.708}, "sites": [["Co", "2g", 0, 0, 0.3338], ["Pd", "1c", 0.5, 0.5, 0], ["Pd", "2e", 0, 0.5, 0.5], ["Pd", "2h", 0.5, 0.5, 0.3373], ["Pd", "4i", 0, 0.5, 0.1741], ["Pt", "1a", 0, 0, 0]]}}, "run_times": {"relaxation_and_ground_state": ["The learned potential PET-OMat, first guess at the structure, which DFT may not use (12 atoms): 10 s on 4 vCPUs (AMD EPYC).", "r²SCAN single point, 8 runs (12 atoms): from 13 s (243 k-points, light settings) to 60 s (243 k-points, spin-polarised, light settings) on 4 vCPUs (Intel Xeon), summing to 4.4 min.", "r²SCAN single point, 14 runs (spin-polarised): from 10 s (24 atoms, 98 k-points, light settings) to 89 s (48 atoms, 64 k-points, light settings) on 16 vCPUs, summing to 7.6 min.", "r²SCAN relaxation, 3 runs (spin-polarised): from 27 s (12 atoms, 256 k-points, 5 steps) to 48 s (24 atoms, 324 k-points, 4 steps) on 16 vCPUs, summing to 1.8 min.", "r²SCAN single point with band energies (12 atoms, 648 k-points, bands at 126 k-points, spin-polarised): 36 s on 16 vCPUs (Intel Xeon).", "r²SCAN single point with density of states (12 atoms, 128 k-points, 1,024-point k-mesh for the density of states, spin-polarised): 27 s on 16 vCPUs (Intel Xeon).", "r²SCAN+SOC single point with density of states (12 atoms, 128 k-points, 1,024-point k-mesh for the density of states): 31 s on 16 vCPUs (AMD EPYC).", "Together these used 3.2 vCPU-hours."]}}